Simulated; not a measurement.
{"formula": "VPd2Cu2", "space_group": "C2/m", "property": "orbital make-up of the electronic states", "method": {"name": "r²SCAN, with Löwdin's projections of the states", "program": "our DFT code", "known_error": "In our tests on 61 crystals, our DFT code and VASP agreed within 0.05 eV on a centre and 1 point on a share nine times in ten, but another choice of orbitals often changes a share by 10 to 60% of itself, and typically moves a centre by 0.1 eV, or by 0.3 for an early metal's d and 0.7 for a metal's p."}, "notes": ["Our DFT code projects the states on free atoms' orbitals, made orthogonal by Löwdin's method, and our own script averages over energy, so counts and shares are approximate.", "A shell's centre is the mean energy of the middle 80% of its filled states, over all its element's atoms, and its marks are the means around their 10% and 90% points. Its count includes its share of the bonds, so a formally empty shell has one too.", "Energies are from the Fermi level, and states are counted down to −12 eV, or −17 for V 3d. A shell may have gaps between its marks, so its centre is a mean and needn't be a level. Weight in a distant band can pull a mark far out, and the centre too.", "Densities of states are of both spins, and are converged to about 5%, except beside narrow peaks and in dips. Those at the Fermi level are averaged over about 0.1 eV, so beside a steep edge they take in its tail.", "The rest of the states lies in shells that aren't named, such as most elements' outer s, or in no orbital, as between the atoms. Most metals' empty p shells aren't projected on, so their neighbours' counts and shares take in part of that weight."], "caution": "The crystal's structure or ground state is in some doubt; see the notes after the results.", "structure": {"cell": {"a": 8.404, "b": 3.694, "c": 5.919, "beta": 133.55}, "sites": [["V", "2a", 0, 0, 0], ["Pd", "4i", 0.4064, 0, 0.1991], ["Cu", "4i", 0.1989, 0, 0.5926]], "relaxed_in": "r²SCAN", "starting_structure": "a calculated one from the Alexandria database"}, "values": {"filled_shells": {"V 3d": {"electrons_per_atom": 3.8, "centre_eV": -2.01, "lower_mark_eV": -4.8, "upper_mark_eV": -0.3}, "Pd 4d": {"electrons_per_atom": 9.3, "centre_eV": -3.45, "lower_mark_eV": -5.2, "upper_mark_eV": -1.4}, "Cu 3d": {"electrons_per_atom": 9.7, "centre_eV": -2.88, "lower_mark_eV": -4.4, "upper_mark_eV": -1.7}}, "states_at_the_fermi_level_per_eV_per_atom": 0.39, "mean_states_per_eV_per_atom_in_ranges_from_the_fermi_level": {"−1.5 to 0 eV": 0.81, "−0.3 to 0 eV": 0.55, "0 to 0.3 eV": 0.67, "0 to 1.5 eV": 0.68}, "shares_at_the_fermi_level_percent": {"V 3d": 55, "Pd 4d": 22, "Cu 3d": 7, "the rest": 15}, "states_at_the_fermi_level_per_eV_per_atom_of_its_element": {"V 3d": 1.06, "Pd 4d": 0.22, "Cu 3d": 0.072}}, "ground_state": {"method": "r²SCAN", "program": "our DFT code", "energy_above_hull_meV_per_atom": 41, "magnetic_order": "antiferromagnetic"}, "notes_on_the_results": {"notes": ["Within 1.5 eV of the Fermi level the density of states, per eV and atom and averaged over about 0.1 eV, is highest (1.29) at the lower end of that range. Within 1.5 eV of the Fermi level it is lowest (0.39) at the Fermi level.", "The remaining notes are on the crystal's structure and ground state.", "Only some starts reach its moments, and DFT often gives such a metal moments that the real one lacks, so this one's may not be real."]}, "run_times": {"this_property": ["Our DFT code, r²SCAN single point with density of states (20 atoms, 180 k-points, 1,089-point k-mesh for the density of states, spin-polarised): 4.6 min on 16 vCPUs (AMD EPYC)."]}}